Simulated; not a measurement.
{"formula": "Rb3MnIn3Br8", "space_group": "R-3m", "property": "magnetic ground state among collinear orders", "method": {"name": "r²SCAN+U+rVV10 (U = 1.7 eV on Mn)", "program": "dft", "known_error": "On oxides and halides with a U in our tests, it told rightly whether a magnet has a net moment or is an antiferromagnet in 158 of 184, missed measured ordered moments by 0.3 μB on average, and gave an order to 10 of 11 that really have none. Its competing phases and elements may have used any of our builds. Put on one zero, their energies agreed within 0.13 meV per atom in nine of ten, but about one magnetic run in fifty ended in another state."}, "notes": ["The moments are spins alone, and a site's is that within a sphere whose radius is about 0.4 of its atom's shortest bond.", "In our tests on five chlorides and bromides, the gap in r²SCAN with a U was up to 1.5 eV too narrow."], "caution": "Some of these results are doubtful; see the notes after them.", "structure": {"cell": {"a": 9.289, "c": 23.287}, "sites": [["Rb", "9d", 0.5, 0, 0.5], ["Mn", "3a", 0, 0, 0], ["In", "9e", 0.5, 0, 0], ["Br", "6c", 0, 0, 0.2529], ["Br", "18h", 0.1398, 0.8602, 0.0671]], "relaxed_in": "r²SCAN+U+rVV10 (U = 1.7 eV on Mn)", "starting_structure": "a calculated one from the Alexandria database"}, "values": {"magnetic_order": "ferromagnetic", "kind_of_order_is_decided_in_this_method": false, "net_moment_μB_per_formula_unit": 5.0, "magnetisation_T": 0.1, "site_moments_μB": {"Mn": 4.6}, "list_of_orders": [{"order": "spins opposed in 2/3 of the Mn–Mn pairs at 9.29 Å and 2/3 at 9.43 Å", "energy_meV_per_magnetic_atom": -0.3}, {"order": "spins opposed in 2/3 of the Mn–Mn pairs at 9.29 Å and 1/3 at 9.43 Å", "energy_meV_per_magnetic_atom": -0.2}, {"order": "spins opposed in none of the Mn–Mn pairs at 9.29 Å and all at 9.43 Å", "energy_meV_per_magnetic_atom": -0.1}, {"order": "parallel spins", "energy_meV_per_magnetic_atom": 0}]}, "ground_state": {"method": "r²SCAN+U+rVV10", "program": "dft", "energy_above_hull_meV_per_atom": 76}, "notes_on_the_results": {"notes": ["By their coarse meshes of k-points, the list's energies can be several meV off.", "The magnetic order is undecided, since the lowest states are too close to rank with confidence. One of them has opposed spins and no net moment, and the values are for another. The spins lie 9.3 Å or more apart and hardly couple, so they would be paramagnetic at all but the lowest temperatures.", "No state is clearly lower than this one, of those found from four collinear starts. The list's distances and energies, per Mn, are from rougher runs with fewer k-points, on the structure relaxed from parallel spins. With the full k-points, and relaxed only where that promised a gain, the best other state lies 0.3 meV per Mn lower. That is so slight that parallel spins are shown by convention."]}}